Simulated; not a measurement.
{"formula": "La5SbSe4", "space_group": "Immm", "property": "Bader charges", "method": {"name": "r²SCAN+rVV10, with Bader's analysis of the density", "program": "our DFT code", "known_error": "In our tests on over 100 crystals, our DFT code's and VASP's mean charges of an element differed by 0.01 e in the median, and by about 0.3 e at most, in perchlorates, where our DFT code's match a calculation with all the electrons."}, "notes": ["A Bader charge is not an oxidation state: in a salt it's usually smaller, and in an alloy it also counts how the atoms share the space.", "Our own script averages the atoms' charges, and gives any maximum of the density on a bond between two like atoms of a non-metal or metalloid to those atoms.", "Electrons between the atoms, as in an electride, count as an atom's unless the density has a maximum there.", "The values leave out spin–orbit coupling."], "structure": {"cell": {"a": 4.369, "b": 6.185, "c": 21.802}, "sites": [["La", "2a", 0, 0, 0], ["La", "4i", 0, 0, 0.1997], ["La", "4i", 0, 0, 0.3944], ["Sb", "2d", 0.5, 0, 0.5], ["Se", "4j", 0.5, 0, 0.1007], ["Se", "4j", 0.5, 0, 0.297]], "relaxed_in": "r²SCAN+rVV10", "starting_structure": "a calculated one from the Alexandria database"}, "values": {"mean_charges_e": {"La": 1.55, "Sb": -1.7, "Se": -1.52}, "mean_basin_volumes_Å3": {"La": 23.8, "Sb": 41.2, "Se": 33.6}}, "ground_state": {"method": "r²SCAN+rVV10", "program": "our DFT code", "energy_above_hull_meV_per_atom": 11, "magnetic_order": "none"}, "run_times": {"this_property": ["Our DFT code, r²SCAN+rVV10 single point with Bader charges (10 atoms, 336 k-points): 17 s on 16 vCPUs (AMD EPYC)."]}}